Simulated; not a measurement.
{"formula": "Ni5Al3", "space_group": "Cmmm", "property": "vacancy", "of": {"defect": "Al vacancy", "site": ["Al", "2b", 0.5, 0, 0], "charge": 0}, "method": {"name": "r²SCAN supercell, relaxed in a fixed cell", "program": "dft", "known_error": "In 25 pure metals the vacancy's energy was 0.3 eV from the measured one on average and up to 1.1 eV off; no alloy or metallic compound was checked, and of magnetic compounds only two oxides, whose O vacancies were 0.3 and 0.9 eV too high."}, "notes": ["It is in a supercell of 64 atoms that repeats every 9.9 Å.", "In the compound the chemical potential of Al is at most its element's, and wherever it is lower, the vacancy costs less by as much.", "An element's sites are numbered in the order in which the structure lists them."], "values": {"formation_energy_with_its_atom_put_in_its_element_eV": 2.54, "the_same_with_no_atom_moved_eV": 2.72, "element_as": "fcc Al (space group Fm-3m)", "change_of_net_moment_muB": 0.0}, "structure": {"cell": {"a": 6.593, "b": 7.385, "c": 3.726}, "sites": [["Ni", "2a", 0, 0, 0], ["Ni", "4e", 0.25, 0.25, 0], ["Ni", "4h", 0.2765, 0, 0.5], ["Al", "2b", 0.5, 0, 0], ["Al", "4j", 0, 0.2206, 0.5]], "relaxed_in": "r²SCAN", "starting_structure": "a calculated one from the Materials Project"}, "ground_state": {"method": "r²SCAN", "program": "dft", "energy_above_hull_meV_per_atom": 0, "magnetic_order": "none"}, "notes_on_the_results": {"notes": ["Of the sites that DFT relaxed, the cheapest is Al1.", "Relaxing moves the nearest atoms: 8 Ni by 0.05 Å inwards on average; 4 Al by 0.06 Å inwards on average.", "A learned potential (PET-OMat) gave DFT its first guesses, and found no other low minimum by pushing the atoms around this vacancy. Also relaxed: Al2, 0.39 eV higher (its largest move is Ni's 0.10 Å)."]}, "run_times": {"this_property": ["The learned potential PET-OMat, relaxations of a supercell with a vacancy (63 atoms, 2 defect positions): 37 s on 16 vCPUs (AMD EPYC).", "r²SCAN relaxation in a fixed cell, 3 runs (3×3×3 k-mesh, 4 steps): from 75 s to 9.9 min (both of those: 63 atoms) on 16 vCPUs, summing to 13 min.", "r²SCAN single point, 8 runs: from 14 s (8 atoms, 1,728 k-points) to 4.8 min (63 atoms, 6×6×6 k-mesh) on 16 vCPUs, summing to 19 min.", "r²SCAN single point (8 atoms, 216 k-points): 13 s on 4 vCPUs (AMD EPYC).", "Together these used 8.6 vCPU-hours.", "Its runs, timed or not, include those on the perfect crystal, but not any shared ones behind its element's energy."]}}